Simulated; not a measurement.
{"formula": "NaTm(CO3)2", "space_group": "C2/c", "property": "refractive index and optical absorption", "method": {"name": "r²SCAN by independent particles, moved to HSE06's gap, without excitons, local fields, phonons or spin–orbit coupling", "program": "our DFT code", "known_error": "We have no test with 4f electrons held in the core, and in our tests on 54 other crystals with direct gaps over 1.2 eV, it missed the refractive index measured below the gap by 3% on average."}, "notes": ["Local fields, which are strong in a molecule or a molecular ion, would lower the index most along its bonds, and can halve the birefringence, though they hardly changed a carbonate's. The 4f electrons of Tm are held in the core, so every transition from or to them is missing, and the real crystal can absorb light below these onsets.", "The onsets share the error of HSE06's gap. In our tests on 19 crystals other than halides to which it gave over 6 eV, HSE06 missed the measured gap, mostly an edge of absorption, by 0.65 eV on average, and was usually too narrow.", "Coordinates of k are in the reciprocal axes of the conventional cell.", "The remaining notes are on the crystal's structure and ground state.", "Tm is calculated as trivalent, with its 4f electrons held in the core, so their moment and levels are left out. Its PAW file is pslibrary's, regenerated with an added f projector that was set by agreement with VASP.", "Tm's empty 4f level may really lie below the conduction band, and narrow the gap.", "The gap in r²SCAN is usually too narrow, unless a real 4f level lies inside it."], "caution": "The crystal's structure or ground state is in some doubt; see the notes after the results.", "structure": {"cell": {"a": 7.374, "b": 9.865, "c": 6.766, "beta": 106.33}, "sites": [["Na", "4e", 0, 0.1017, 0.25], ["Tm", "4e", 0, 0.5775, 0.25], ["C", "8f", 0.2305, 0.3549, 0.2429], ["O", "8f", 0.0835, 0.3877, 0.0913], ["O", "8f", 0.2013, 0.0513, 0.6279], ["O", "8f", 0.2106, 0.2664, 0.7415]], "relaxed_in": "r²SCAN", "starting_structure": "a calculated one from the Alexandria database"}, "values": {"refractive_index_at_long_wavelengths": 1.63, "electronic_permittivity": 2.65, "refractive_index_at_589_nm": 1.64, "refractive_index_at_589_nm_by_polarisation": {"at 36° from a": 1.53, "at 52° from c": 1.68, "along b": 1.72}, "birefringence_at_long_wavelengths": 0.182, "birefringence_at_589_nm": 0.191, "abbe_number": 63, "onset_of_direct_absorption_at_1_per_μm_eV": 7.18, "onset_above_band_gap_eV": 0.99, "onset_of_direct_absorption_at_10_per_μm_eV": 7.88, "direct_absorption_at_589_nm_per_μm": 0, "efficiency_of_an_ideal_solar_cell_0.5_μm_thick_by_direct_absorption_percent": 0.0}, "ground_state": {"method": "r²SCAN", "program": "our DFT code", "energy_above_hull_meV_per_atom": 0, "magnetic_order_without_4f_moments": "none"}, "notes_on_the_results": {"notes": ["Every transition is moved up by 1.29 eV, which makes the least direct gap 6.19 eV, as in HSE06. That is also its band gap.", "The transition across r²SCAN's least direct gap, at the zone-boundary point k = (0, 1, 0), is forbidden or nearly so: its Kane energy 2|p|²/m is under 0.01 eV. The first transition at that point whose mean Kane energy is 1 eV or more lies 1.61 eV higher.", "Direct absorption that is under 1 per μm, but can still matter in a thick piece, begins at the least direct gap of 6.19 eV.", "Some polarisation reaches 1 per μm at 7.12 eV, and at 7.57 eV all of them do, a spread of 0.45 eV. The first polarisation lies at 50° from c and the last at 33° from c, 83° apart.", "Up to 13 eV, the mean ε₂, smoothed by 0.1 eV, has a peak of 4.3 at 8.9 eV.", "The remaining notes are on the crystal's structure and ground state.", "Learned potentials relaxed some other structures of this formula and put them higher, and DFT didn't calculate them, so one may still be lower."]}, "run_times": {"this_property": ["Our DFT code, HSE06 single point with band energies (20 atoms, 3×3×3 k-mesh, bands at 5 k-points): 65 s on 16 vCPUs (Intel Xeon).", "Our DFT code, r²SCAN single point with independent-particle optics (20 atoms, 84 k-points, 128 bands, k·p interpolation between the k-points): 35 s on 4 vCPUs (AMD EPYC).", "Our DFT code, r²SCAN single point with independent-particle optics (20 atoms, 84 k-points, 1 k-point for the optics, 46 empty bands): 14 s on 4 vCPUs (AMD EPYC).", "Together these used 21 vCPU-minutes."]}}